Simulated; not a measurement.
{"formula": "TcAuAl2", "space_group": "P4/mmm", "property": "orbital make-up of the electronic states", "method": {"name": "r²SCAN, with Löwdin's projections of the states", "program": "our DFT code", "known_error": "In our tests on 61 crystals, our DFT code and VASP agreed within 0.05 eV on a centre and 1 point on a share nine times in ten, but another choice of orbitals often changes a share by 10 to 60% of itself, and typically moves a centre by 0.1 eV, or by 0.3 for an early metal's d and 0.7 for a metal's p."}, "notes": ["Our DFT code projects the states on free atoms' orbitals, made orthogonal by Löwdin's method, and our own script averages over energy, so counts and shares are approximate.", "A shell's centre is the mean energy of the middle 80% of its filled states, over all its element's atoms, and its marks are the means around their 10% and 90% points. Its count includes its share of the bonds, so a formally empty shell has one too.", "Energies are from the Fermi level, and states are counted down to −12 eV, or −17 for Al 3p. A shell may have gaps between its marks, so its centre is a mean and needn't be a level. Weight in a distant band can pull a mark far out, and the centre too.", "Densities of states are of both spins, and are converged to about 5%, except beside narrow peaks and in dips. Those at the Fermi level are averaged over about 0.1 eV, so beside a steep edge they take in its tail.", "The rest of the states lies in shells that aren't named, such as most elements' outer s, or in no orbital, as between the atoms. Most metals' empty p shells aren't projected on, so their neighbours' counts and shares take in part of that weight.", "These states are calculated without spin–orbit coupling, which would split Au 5d."], "values": {"filled_shells": {"Tc 4d": {"electrons_per_atom": 6.6, "centre_eV": -2.16, "lower_mark_eV": -5.1, "upper_mark_eV": -0.7}, "Au 5d": {"electrons_per_atom": 9.5, "centre_eV": -6.45, "lower_mark_eV": -7.8, "upper_mark_eV": -4.0}, "Al 3p": {"electrons_per_atom": 2.2, "centre_eV": -4.66, "lower_mark_eV": -8.8, "upper_mark_eV": -1.5}}, "states_at_the_fermi_level_per_eV_per_atom": 0.21, "mean_states_per_eV_per_atom_in_ranges_from_the_fermi_level": {"−1.5 to 0 eV": 0.51, "−0.3 to 0 eV": 0.24, "0 to 0.3 eV": 0.21, "0 to 1.5 eV": 0.34}, "shares_at_the_fermi_level_percent": {"Tc 4d": 53, "Al 3p": 27, "Au 5d": 4, "the rest": 16}, "states_at_the_fermi_level_per_eV_per_atom_of_its_element": {"Tc 4d": 0.44, "Au 5d": 0.033, "Al 3p": 0.11}}, "structure": {"cell": {"a": 4.203, "c": 3.281}, "sites": [["Tc", "1a", 0, 0, 0], ["Au", "1c", 0.5, 0.5, 0], ["Al", "2e", 0, 0.5, 0.5]], "relaxed_in": "r²SCAN", "starting_structure": "a calculated one from the Alexandria database"}, "ground_state": {"method": "r²SCAN", "program": "our DFT code", "energy_above_hull_meV_per_atom": 0, "magnetic_order": "none"}, "notes_on_the_results": {"notes": ["Within 1.5 eV of the Fermi level the density of states, per eV and atom and averaged over about 0.1 eV, is highest (0.93) at −0.80 eV. It stays above half of that from −1.08 to −0.58 eV. Within 1.5 eV of the Fermi level it is lowest (0.21) at the Fermi level."]}, "run_times": {"this_property": ["Our DFT code, r²SCAN single point with density of states (4 atoms, 891 k-points, 5,120-point k-mesh for the density of states): 28 s on 4 vCPUs (Intel Xeon)."]}}